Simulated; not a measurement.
{"formula": "GdCoSi2", "space_group": "Cmcm", "property": "orbital make-up of the electronic states", "method": {"name": "r²SCAN, with Löwdin's projections of the states", "program": "our DFT code", "known_error": "In our tests on 61 crystals, our DFT code and VASP agreed within 0.05 eV on a centre and 1 point on a share nine times in ten, but another choice of orbitals often changes a share by 10 to 60% of itself, and typically moves a centre by 0.1 eV, or by 0.3 for an early metal's d and 0.7 for a metal's p."}, "notes": ["Our DFT code projects the states on free atoms' orbitals, made orthogonal by Löwdin's method, and our own script averages over energy, so counts and shares are approximate.", "A shell's centre is the mean energy of the middle 80% of its filled states, over all its element's atoms, and its marks are the means around their 10% and 90% points. Its count includes its share of the bonds, so a formally empty shell has one too.", "r²SCAN puts Gd's filled 4f states about 3 eV too high, and its empty ones too low.", "Energies are from the Fermi level, and states are counted down to −12 eV, or −17 for Gd 5d and Si 3p. A shell may have gaps between its marks, so its centre is a mean and needn't be a level. Weight in a distant band can pull a mark far out, and the centre too.", "Densities of states are of both spins, and are converged to about 5%, except beside narrow peaks and in dips. Those at the Fermi level are averaged over about 0.1 eV, so beside a steep edge they take in its tail.", "The rest of the states lies in shells that aren't named, such as most elements' outer s, or in no orbital, as between the atoms. Most metals' empty p shells aren't projected on, so their neighbours' counts and shares take in part of that weight.", "The d shell of Gd is wide enough to take in part of the neighbours' states, so its weight in the filled states and at the Fermi level can be too high.", "These states are calculated without spin–orbit coupling, which would split Gd 4f.", "The remaining notes are on the crystal's structure and ground state.", "r²SCAN can choose the wrong magnetic order in a metal."], "structure": {"cell": {"a": 4.052, "b": 16.2, "c": 3.983}, "sites": [["Gd", "4c", 0, 0.1082, 0.25], ["Co", "4c", 0, 0.3201, 0.25], ["Si", "4c", 0, 0.457, 0.25], ["Si", "4c", 0, 0.75, 0.25]], "relaxed_in": "r²SCAN", "starting_structure": "a calculated one from the Open Quantum Materials Database"}, "values": {"filled_shells": {"Gd 5d": {"electrons_per_atom": 2.3, "centre_eV": -2.88, "lower_mark_eV": -8.2, "upper_mark_eV": -0.4}, "Gd 4f": {"electrons_per_atom": 7.0, "centre_eV": -4.88, "lower_mark_eV": -5.0, "upper_mark_eV": -4.8}, "Co 3d": {"electrons_per_atom": 8.1, "centre_eV": -1.7, "lower_mark_eV": -3.6, "upper_mark_eV": -0.6}, "Si 3p": {"electrons_per_atom": 2.8, "centre_eV": -3.48, "lower_mark_eV": -7.2, "upper_mark_eV": -1.0}}, "states_at_the_fermi_level_per_eV_per_atom": 0.42, "mean_states_per_eV_per_atom_in_ranges_from_the_fermi_level": {"−1.5 to 0 eV": 1.03, "−0.3 to 0 eV": 0.56, "0 to 0.3 eV": 0.4, "0 to 1.5 eV": 0.34}, "shares_at_the_fermi_level_percent": {"Co 3d": 38, "Gd 5d": 27, "Si 3p": 23, "Gd 4f": 2, "the rest": 10}, "states_at_the_fermi_level_per_eV_per_atom_of_its_element": {"Gd 5d": 0.45, "Gd 4f": 0.03, "Co 3d": 0.64, "Si 3p": 0.19}}, "ground_state": {"method": "r²SCAN", "program": "our DFT code", "energy_above_hull_meV_per_atom": 0, "magnetic_order": "antiferromagnetic"}, "notes_on_the_results": {"notes": ["Within 1.5 eV of the Fermi level the density of states, per eV and atom and averaged over about 0.1 eV, is highest (1.76) at −1.25 eV. It stays above half of that from −1.78 to −0.93 eV, which reaches beyond those 1.5 eV. Within 1.5 eV of the Fermi level it is lowest (0.24) at +1.00 eV."]}, "run_times": {"this_property": ["Our DFT code, r²SCAN single point with density of states (16 atoms, 245 k-points, 1,152-point k-mesh for the density of states, spin-polarised): 8.7 min on 16 vCPUs (AMD EPYC)."]}}